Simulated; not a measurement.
{"formula": "Hf2FePt9", "space_group": "P4/mmm", "property": "magnetic ground state among collinear orders", "method": {"name": "r²SCAN", "program": "dft", "known_error": "On metals of V to Ni other than oxides and halides in our tests, it told rightly whether a magnet has a net moment or is an antiferromagnet in 82 of 96, made strong magnets' net moments 14% too large on average, and gave moments to 13 of 22 that have no magnetic order. Its competing phases and elements may have used any of our builds. Put on one zero, their energies agreed within 0.13 meV per atom in nine of ten, but about one magnetic run in fifty ended in another state."}, "notes": ["The moments are spins alone, and a site's is that within a sphere whose radius is about 0.4 of its atom's shortest bond.", "A label such as Pt4 counts that element's sites, in the structure's order.", "The values with spin–orbit coupling rest on a further run, with no atom moved and the spins started along c. All the others leave it out.", "Plain r²SCAN's moments in the antiferromagnetic metals that we tested were about right where the measured ones are large, but 1 to 2 μB too high where those are about 2 μB or less. Plain r²SCAN also gives moments, small or large, to many metals that have no magnetic order."], "caution": "Some of these results are doubtful; see the notes after them.", "structure": {"cell": {"a": 3.972, "c": 11.88}, "sites": [["Hf", "2g", 0, 0, 0.3279], ["Fe", "1a", 0, 0, 0], ["Pt", "1c", 0.5, 0.5, 0], ["Pt", "2e", 0, 0.5, 0.5], ["Pt", "2h", 0.5, 0.5, 0.3313], ["Pt", "4i", 0, 0.5, 0.1618]], "relaxed_in": "r²SCAN", "starting_structure": "a calculated one from the Alexandria database"}, "values": {"magnetic_order": "antiferromagnetic", "kind_of_order_is_decided_in_this_method": true, "net_moment_μB_per_formula_unit": 0.0, "site_moments_μB": {"Fe": [3.68, -3.68], "Pt4": [0.06, -0.06, 0.0]}, "with_spin_orbit": {"sizes_of_spin_moments_μB": {"Fe": 3.67}}, "without_it_on_the_same_k_points": {"sizes_of_spin_moments_μB": {"Fe": 3.68}}, "list_of_orders": [{"order": "the ground state's order (spins opposed in half of the Fe–Fe pairs at 3.98 Å and all at 11.87 Å)", "energy_meV_per_magnetic_atom": -31}, {"order": "spins opposed in half of the Fe–Fe pairs at 3.98 Å and none at 11.87 Å", "energy_meV_per_magnetic_atom": -29}, {"order": "parallel spins", "energy_meV_per_magnetic_atom": 0}, {"order": "spins opposed in none of the Fe–Fe pairs at 3.98 Å and all at 11.87 Å", "energy_meV_per_magnetic_atom": 8.4}, {"order": "spins opposed in all of the Fe–Fe pairs at 3.98 Å and all at 11.87 Å", "energy_meV_per_magnetic_atom": 27}]}, "ground_state": {"method": "r²SCAN", "program": "dft", "energy_above_hull_meV_per_atom": 0}, "notes_on_the_results": {"notes": ["By their coarse meshes of k-points, the list's energies can be several meV off.", "Spins are opposed in half of the Fe–Fe pairs at 3.97 Å and in all at 5.62 Å. The spins form alternating (101) layers, 3.8 Å apart.", "This is the lowest state found from eight collinear starts. The list's distances and energies, per Fe, are from rougher runs with fewer k-points, on the structure relaxed from parallel spins. With the two compared states relaxed and with the full k-points, this state lies 41 meV per Fe below parallel spins. The list leaves out further states, from +28 up."]}}